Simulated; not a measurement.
{"title": "On bare CoO(100), one Co atom takes 2 Cl and then 1 CO", "sort": "ligand addition", "process": "A model of a step in thermal atomic layer etching. Materials and reagents are varied systematically, so this pair needn't be a known or workable etch.", "surface": "bare CoO(100). The reacting atom is one of the top Co atoms, chosen for its low coordination. It starts with 5 O as neighbours.", "notation": "Each energy is that of its equation's right side less the left, so it's negative where energy is released. What isn't in square brackets is a gas.", "series": [{"series": "On oxides, a metal atom takes 2 Cl and then 1 CO", "what_changes": "the surface", "here": "bare CoO(100)"}, {"series": "On the (100) face of a rock-salt oxide, a metal atom takes 2 Cl and then 1 CO", "what_changes": "the compound", "here": "CoO"}, {"series": "On bare CoO(100), one Co atom takes 2 Cl and then 1 of a neutral base", "what_changes": "the ligand", "here": "CO"}, {"series": "On bare CoO(100), one Co atom takes 2 Cl and then one CO after another", "what_changes": "their number", "here": 1}], "method": {"slab": "The slab was cut from the crystal, at r²SCAN+rVV10's lattice, as a stoichiometric and nonpolar one whose ending the learned potential PET-MAD chose. Both its sides were relaxed in r²SCAN+rVV10 before its lowest atoms were held. Its ions start in high spin, in an antiferromagnetic order. The searches for lower electronic states keep that order, and no Hubbard U is used. For this record DFT relaxed all but the 32 held atoms of the slab's 128 (Co₆₄O₆₄), in a periodic cell of 11.94 by 12.27 Å at 76° (1.42 nm²) that is 25 Å high.", "dft": "Plane-wave PAW DFT in our DFT code, with a cutoff of 570 eV (around which the plane waves fade out), the Γ point alone, Gaussian smearing of 0.02 eV and a dipole correction. Each gas is one molecule in a box, at the same cutoff. Structures were converged on r²SCAN+rVV10's own forces, to 0.03 eV/Å unless a doubt says otherwise, by our optimiser, in which a learned potential only chooses the next point. Each energy is then a single point with a search for lower electronic states, magnetic ones included. The values in HSE06-D3(BJ), rev-vdW-DF2 and RPBE are such single points on r²SCAN+rVV10's structures, and not those methods' own minima or saddles. RPBE has no dispersion term, so can put a state that dispersion binds, as it does a large adsorbed molecule, far too high.", "search": "Each changed surface was searched with the potential PET-MAD-S 1.6, learned from r²SCAN without spin, with D3(BJ) added, in 480 to 864 relaxations from random starts, short hot dynamics, ligands placed anew, hops of anions and hops of protons. That potential was shown Mg in place of Co, and Zn for the reacting atom, and in a second search Co itself there, for low spin. The lowest forms were then annealed and ranked again by a second learned potential, for further starts. Only forms in which every ligand is whole and bonded to the reacting atom, and no other metal atom has moved by over 1.6 Å, were counted. Those counts include a deeper search, from new starts and with more moves of anions, for the surface with 2 Cl on its Co atom and 2 H on its O atoms, the surface with 2 Cl and 1 CO on its Co atom and 2 H on its O atoms and the surface without its Co atom and with 2 H in its place. Some of its starts had the Cl and OH where other ligands' searches had put them. The vacancy was also searched without the limit on moves, which gained 0.1 eV at most. Molecules' shapes and spins were searched with the learned potential OrbMol-v2. DFT relaxed the lowest one or few of each, and its own lowest is given. A lower form may exist.", "crystal": "The bulk crystal is CoO in the space group Fm-3m, relaxed in r²SCAN+rVV10, with a 8×8×8 mesh of k-points. It starts as an antiferromagnet, and its largest moment in μB ends at 2.6 in HSE06-D3(BJ), 2.4 in RPBE, 2.4 in rev-vdW-DF2 and 2.5 in r²SCAN+rVV10."}, "known_errors": ["This sort of step hasn't been checked against measurements on surfaces.", "A search with twice the effort and another seed led DFT to a form of one of the changed surfaces over 0.1 eV lower in 11 of 46 repeated cases (by up to 1.33 eV). Those repeats were made without any deeper search. On halides, slabs with 1.5 to 2.1 times the atoms changed 12 cases' energies by 0.076 eV on average (2.1% of their mean size), and by at most 0.22. VASP, on the same structures and where it found the same total moments, changed 26 cases' energies by 0.035 eV on average (1.3% of their mean size), and by at most 0.18. A finer k-mesh changed 24 cases' energies by 0.007 eV on average (0.2% of their mean size), and by at most 0.08.", "With two or more ligands on the atom, one search alone can miss a far lower form. ", "Molecules and crystals passed our check of the changes between like cases, against measured or tabulated enthalpies, which include the vibrations that these energies lack. r²SCAN+rVV10's mean errors, with their shares of the enthalpies' mean size, were 0.17 eV (5%) for 19 sublimations of halides, 0.10 eV (9%) for 13 gaseous dimers and adducts, 0.31 eV (33%) for 9 gas reactions that each exchange two to four F for Cl (half of it from InF₃ alone) and 0.33 eV (35%) for 4 reactions that form gaseous acetylacetonates. In the first two groups its values mostly lie above the enthalpies. On r²SCAN+rVV10's structures the four shares were 4, 8, 50 and 52% in HSE06-D3(BJ); 11, 10, 39 and 46% in rev-vdW-DF2; 43, 42, 41 and 53% in RPBE; 4, 5, 35 and 24% in ωB97M-V.", "Energies are electronic ones, extrapolated to no smearing, with no zero-point, thermal or entropy terms and no spin–orbit coupling. They hold for this slab and coverage, and the slab's size wasn't varied for this case.", "These are differences between minima. No barrier was calculated, nor any decomposition of the ligands, and each gas is the one written molecule, though some would condense or form larger ones."], "doubts": ["Some of these results are doubtful; see the notes after them."], "values": [{"quantity": "energy to take up the last ligand", "definition": "[the surface with 2 Cl on its Co atom and 2 H on its O atoms] + CO → [the surface with 2 Cl and 1 CO on its Co atom and 2 H on its O atoms]", "eV": {"r²SCAN+rVV10": -0.92, "HSE06-D3(BJ)": 0.99, "rev-vdW-DF2": -1.42, "RPBE": -0.92}, "agreement": "The 3 methods with dispersion disagree on the sign, and span 2.41 eV, at least twice the size of r²SCAN+rVV10's value. RPBE, without dispersion, has the same sign as r²SCAN+rVV10."}, {"quantity": "energy for the atom to leave with its ligands", "definition": "[the surface with 2 Cl and 1 CO on its Co atom and 2 H on its O atoms] → [the surface without its Co atom and with 2 H in its place] + CoCl₂(CO)", "eV": {"r²SCAN+rVV10": 3.46, "HSE06-D3(BJ)": 2.41, "rev-vdW-DF2": 3.11, "RPBE": 1.76}, "agreement": "The 3 methods with dispersion agree on the sign, and span 1.05 eV, or 30% of r²SCAN+rVV10's value. RPBE, without dispersion, has the same sign as r²SCAN+rVV10."}, {"quantity": "energy of the whole removal from this site", "definition": "[the starting surface] + 2 HCl + CO → [the surface without its Co atom and with 2 H in its place] + CoCl₂(CO)", "eV": {"r²SCAN+rVV10": -0.7, "HSE06-D3(BJ)": 0.21, "rev-vdW-DF2": -1.74, "RPBE": -1.49}, "agreement": "The 3 methods with dispersion disagree on the sign, and span 1.95 eV, at least twice the size of r²SCAN+rVV10's value. RPBE, without dispersion, has the same sign as r²SCAN+rVV10."}, {"quantity": "energy of the whole removal from the bulk crystal", "definition": "[one Co atom's share of the bulk crystal] + 2 HCl + CO → CoCl₂(CO) + H₂O", "eV": {"r²SCAN+rVV10": -0.03, "HSE06-D3(BJ)": 0.5, "rev-vdW-DF2": -0.74, "RPBE": -1.3}, "agreement": "The 3 methods with dispersion disagree on the sign, and span 1.24 eV."}], "notes": ["In the search for the surface with 2 Cl and 1 CO on its Co atom and 2 H on its O atoms, the learned potential met a form 0.73 eV below its own lowest, in which a ligand broke up or bonded to another atom than a metal's, and which DFT didn't calculate. That form was passed over, so the state may be metastable.", "For the surface with 2 Cl and 1 CO on its Co atom and 2 H on its O atoms, a form whose total moment is 1 μB smaller lies only 0.03 eV higher in r²SCAN+rVV10. The other methods didn't calculate it.", "With 2 Cl and 1 CO, the Co atom has moved 3.4 Å from its site, and is already partly removed.", "For CoCl₂(CO), a form whose total moment is 2 μB larger lies only 0.00 eV higher in r²SCAN+rVV10. The other methods didn't calculate it.", "In rev-vdW-DF2 a slab has next to no gap where r²SCAN+rVV10 gives it one, so those values are less sure.", "HSE06-D3(BJ)'s values are less sure, since the program warned of the starting surface, the surface with 2 Cl on its Co atom and 2 H on its O atoms, the surface with 2 Cl and 1 CO on its Co atom and 2 H on its O atoms and the surface without its Co atom and with 2 H in its place (dispersion reference change).", "D3's coefficients for Co switch near these structures, by a step of about 0.08 eV for each such atom, so HSE06-D3(BJ)'s values, and any that build on them, are less sure."], "states": {"about": "All of these are r²SCAN+rVV10's, unless a key names another method. An atom's number is its place in the cell, and a bonded neighbour is any atom within about 1.3 times the sum of the covalent radii. Atoms' moments are Hirshfeld's. A slab's gap and edges are those of the whole thin slab at its k-points, surface states and underside included, so they aren't the material's own. Where a molecule has no bound empty level, its LUMO is a state of its box. The dipole is the whole cell's, and is positive where its positive end is on top. Numbers differ from state to state. Positions are those of the reacting atom, its ligands and their bonded neighbours, or of the atoms around a vacancy, with the vacuum along +z.", "each": [{"state": "the starting surface", "formula": "Co₆₄O₆₄", "bonded_neighbours_Å": {"Co55": "O103 2.09, O106 2.09, O81 2.10, O108 2.12, O105 2.12"}, "bonds_that_tie_it_to_the_surface_Å": {"Co55": [2.09, 2.09, 2.1, 2.12, 2.12]}, "bader_charges_e": {"Co55": 1.3}, "moments_muB": {"cell": 0.0, "Co55": 2.58, "sizes on the other Co": "2.53 to 2.58"}, "gap_eV": {"r²SCAN+rVV10": 1.05, "HSE06-D3(BJ)": 3.11}, "band_edges_from_the_vacuum_eV": {"r²SCAN+rVV10": {"highest_filled": -4.02, "lowest_empty": -2.96}, "HSE06-D3(BJ)": {"highest_filled": -5.07, "lowest_empty": -1.96}}, "dipole_e_Å": -0.01, "positions_Å": "Co55 2.99 6.04 12.30; O81 2.99 5.98 10.21; O103 1.49 7.51 12.33; O105 1.49 4.53 12.33; O106 4.48 7.51 12.33; O108 4.48 4.53 12.33"}, {"state": "the surface with 2 Cl on its Co atom and 2 H on its O atoms", "formula": "Co₆₄H₂O₆₄Cl₂", "other_starts_relaxed_by_dft_lie_higher_by_eV": [0.23, 0.6], "bonded_neighbours_Å": {"Co55": "O103 1.99, O105 2.00, Cl130 2.26, Cl131 2.31", "H129": "O108 0.98", "H132": "O106 0.98"}, "bonds_that_tie_it_to_the_surface_Å": {"Co55": [1.99, 2.0]}, "ligands'_bonds_to_metal_atoms_Å": ["Cl: Cl130–Co55 2.26", "Cl: Cl131–Co50 2.34, Cl131–Co55 2.31"], "rise_from_its_starting_place_Å": 1.15, "bader_charges_e": {"Co55": 1.17, "Cl130": -0.68, "Cl131": -0.64, "sum over the ligands": -1.31}, "moments_muB": {"cell": 0.0, "Co55": 2.49, "sizes on the other Co": "2.53 to 2.59"}, "gap_eV": {"r²SCAN+rVV10": 0.96, "HSE06-D3(BJ)": 3.18}, "dipole_e_Å": -0.66}, {"state": "the surface with 2 Cl and 1 CO on its Co atom and 2 H on its O atoms", "formula": "Co₆₄CH₂O₆₅Cl₂", "other_starts_relaxed_by_dft_lie_higher_by_eV": [0.0, 0.03, 0.03, 0.03, 0.24, 0.38, 0.38], "bonded_neighbours_Å": {"Co55": "C132 1.77, O106 2.06, Cl134 2.29, Cl130 2.29", "H129": "O108 0.97", "H131": "O103 0.97"}, "bonds_that_tie_it_to_the_surface_Å": {"Co55": [2.06]}, "ligands'_bonds_to_metal_atoms_Å": ["Cl: Cl130–Co55 2.29, Cl130–Co56 2.38", "CO: C132–Co49 2.29, C132–Co55 1.77", "Cl: Cl134–Co55 2.29, Cl134–Co60 2.39"], "rise_from_its_starting_place_Å": 2.07, "bader_charges_e": {"Co55": 0.93, "Cl130": -0.66, "C132": 0.82, "Cl134": -0.67, "sum over the ligands": -1.69}, "moments_muB": {"cell": -0.86, "Co55": 1.75, "sizes on the other Co": "2.48 to 2.60"}, "gap_eV": {"r²SCAN+rVV10": 0.01, "HSE06-D3(BJ)": 0.86}, "band_edges_from_the_vacuum_eV": {"HSE06-D3(BJ)": {"highest_filled": -5.94, "lowest_empty": -5.08}}, "dipole_e_Å": -0.77, "positions_Å": "Co49 6.05 9.05 12.40; Co55 4.95 7.93 14.38; Co56 3.07 9.10 12.40; Co60 6.12 6.07 12.43; O103 1.21 7.44 12.42; O106 4.66 7.65 12.36; O108 4.41 4.17 12.50; H129 4.33 4.75 13.27; Cl130 2.84 8.73 14.73; H131 1.80 7.32 13.18; C132 6.16 9.19 14.68; O133 6.87 9.94 15.21; Cl134 5.73 5.82 14.78"}, {"state": "CO", "formula": "CO", "bader_charges_e": {"C1": 1.21}}, {"state": "the surface without its Co atom and with 2 H in its place", "formula": "Co₆₃H₂O₆₄", "other_starts_relaxed_by_dft_lie_higher_by_eV": [0.19], "bonded_neighbours_Å": {"H128": "O105 0.97", "H129": "O104 0.97", "O105": "H128 0.97, Co59 2.07, Co49 2.09, Co25 2.14", "O80": "Co27 2.03, Co23 2.03, Co25 2.05, Co47 2.07, Co14 2.07", "O104": "H129 0.97, Co61 2.03, Co54 2.04, Co27 2.22", "O102": "Co52 2.01, Co55 2.03, Co50 2.05, Co14 2.11", "O107": "Co60 1.94, Co61 2.02, Co59 2.02, Co47 2.08", "Co55": "O102 2.03, O78 2.03, O99 2.03, O96 2.07", "Co61": "O111 2.00, O107 2.02, O104 2.03, O84 2.10", "Co50": "O103 2.00, O73 2.02, O98 2.05, O102 2.05"}, "moments_muB": {"cell": -3.0, "sizes on the other Co": "2.52 to 2.58"}, "gap_eV": {"r²SCAN+rVV10": 1.03, "HSE06-D3(BJ)": 3.08}, "dipole_e_Å": 0.06, "positions_Å": "Co50 -0.12 6.24 12.24; Co55 2.77 9.10 12.23; Co61 3.20 2.97 12.32; O80 2.99 5.97 10.12; O102 1.33 7.68 12.38; O104 1.61 4.23 12.49; O105 4.66 7.39 12.37; O107 4.70 4.32 12.35; H128 3.91 7.10 12.92; H129 1.80 4.95 13.10"}, {"state": "CoCl₂(CO)", "formula": "CoCOCl₂", "other_starts_relaxed_by_dft_lie_higher_by_eV": [0.0], "bonded_neighbours_Å": {"Co1": "C4 1.71, Cl2 2.08, Cl3 2.08"}, "bader_charges_e": {"Co1": 1.0, "Cl2": -0.49, "Cl3": -0.49, "C4": 1.11}, "moments_muB": {"molecule": 1.0, "Co1": 0.98}, "homo_lumo_gap_eV": {"r²SCAN+rVV10": 1.56, "HSE06-D3(BJ)": 3.18}, "positions_Å": "Co1 8.06 7.91 8.89; Cl2 9.59 6.88 9.83; Cl3 6.40 9.15 8.71; C4 8.32 7.48 7.25; O5 8.50 7.20 6.16"}, {"state": "HCl", "formula": "HCl", "bonded_neighbours_Å": {"H1": "Cl2 1.28"}, "bader_charges_e": {"H1": 0.29, "Cl2": -0.29}}, {"state": "H₂O", "formula": "H₂O", "bonded_neighbours_Å": {"H1": "O2 0.96"}, "bader_charges_e": {"H1": 0.57, "O2": -1.14}}]}, "notes_on_the_results": {"doubts": ["In the surface with 2 Cl and 1 CO on its Co atom and 2 H on its O atoms the gap has closed, or nearly, so electrons have probably moved in a way that this functional and cell describe poorly.", "The relaxation of the surface without its Co atom and with 2 H in its place ran out of steps, with a largest force of 0.04 eV/Å."]}, "run_times": ["r²SCAN+rVV10 relaxation in our DFT code, with the learned potential PET-MAD choosing the steps, 20 runs (128 to 134 atoms): 1,036 to 11,886 s each on 16 vCPUs (AMD EPYC, Intel Xeon).", "r²SCAN+rVV10 single point in our DFT code, with a search for lower electronic states, 16 runs (128 to 134 atoms): 737 to 3,496 s each on 16 vCPUs (AMD EPYC, Intel Xeon, Intel Xeon 6975P-C).", "search for low forms with the learned potential PET-MAD and D3(BJ), 22 runs (129 to 145 atoms): 798 to 3,514 s each on 16 vCPUs (AMD EPYC, Intel Xeon).", "search for low forms with the learned potential PET-MAD and D3(BJ) (128 atoms): 2,340 s on 32 vCPUs (AMD EPYC).", "rev-vdW-DF2 single point in our DFT code, with a search for lower electronic states, 5 runs (128 to 134 atoms): 273 to 358 s each on 16 vCPUs (AMD EPYC).", "RPBE single point in our DFT code, with a search for lower electronic states, 5 runs (128 to 134 atoms): 866 to 1,137 s each on 16 vCPUs (AMD EPYC, Intel Xeon).", "HSE06-D3(BJ) single point in our DFT code, with a search for lower electronic states (128 atoms): 78 s on one H200.", "anneals by molecular dynamics, and relaxations with a learned potential, and not DFT, 4 runs (129 to 134 atoms): 122 to 158 s each on one shared H100.", "HSE06-D3(BJ) single point in our DFT code, with a search for lower electronic states, 2 runs (132 to 134 atoms): 106 to 205 s each on one H100.", "search for a molecule's low forms with the learned potential OrbMol-v2, 4 runs (2 to 5 atoms): 7 to 15 s each on 8 vCPUs (AMD EPYC, Intel Xeon).", "r²SCAN+rVV10 relaxation of a molecule in our DFT code, with the learned potential OrbMol-v2 choosing the steps, 5 runs (2 to 5 atoms): 11 to 153 s each on 16 vCPUs (AMD EPYC).", "r²SCAN+rVV10 single point of a molecule in our DFT code, with a search for lower electronic states, 3 runs (2 to 3 atoms): 32 to 37 s each on 8 vCPUs (AMD EPYC).", "rev-vdW-DF2 single point of a molecule in our DFT code, with a search for lower electronic states, 3 runs (2 to 3 atoms): 18 to 21 s each on 8 vCPUs (AMD EPYC).", "RPBE single point of a molecule in our DFT code, with a search for lower electronic states, 3 runs (2 to 3 atoms): 9 to 11 s each on 8 vCPUs (AMD EPYC).", "HSE06-D3(BJ) single point of a molecule in our DFT code, with a search for lower electronic states, 3 runs (2 to 3 atoms): 17 to 20 s each on 8 vCPUs (AMD EPYC).", "ωB97M-V single point of a molecule in our DFT code, with a search for lower electronic states, 3 runs (2 to 3 atoms): 60 to 92 s each on 8 vCPUs (AMD EPYC).", "HSE06-D3(BJ) single point in our DFT code, with a search for lower electronic states, 2 runs (129 atoms): 5,246 to 6,693 s each on 16 vCPUs (AMD EPYC).", "r²SCAN+rVV10 single point of a molecule in our DFT code, with a search for lower electronic states, 2 runs (5 atoms): 40 to 100 s each on 16 vCPUs (AMD EPYC).", "rev-vdW-DF2 single point of a molecule in our DFT code, with a search for lower electronic states (5 atoms): 27 s on 16 vCPUs (AMD EPYC).", "RPBE single point of a molecule in our DFT code, with a search for lower electronic states (5 atoms): 20 s on 16 vCPUs (AMD EPYC).", "HSE06-D3(BJ) single point of a molecule in our DFT code, with a search for lower electronic states (5 atoms): 12 s on one H200.", "ωB97M-V single point of a molecule in our DFT code, with a search for lower electronic states (5 atoms): 20 s on one H200.", "r²SCAN+rVV10 single point of the bulk crystal in our DFT code, with a search for lower electronic states (4 atoms): 20 s on 16 vCPUs (AMD EPYC).", "rev-vdW-DF2 single point of the bulk crystal in our DFT code, with a search for lower electronic states (4 atoms): 9 s on 16 vCPUs (AMD EPYC).", "RPBE single point of the bulk crystal in our DFT code, with a search for lower electronic states (4 atoms): 10 s on 16 vCPUs (AMD EPYC).", "HSE06-D3(BJ) single point of the bulk crystal in our DFT code, with a search for lower electronic states (4 atoms): 21 s on one H200."]}